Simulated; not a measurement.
{"formula": "TaAsO4", "space_group": "P-1", "property": "dielectric response", "method": {"name": "r²SCAN perturbation theory, at 0 K", "program": "dft", "known_error": "In our tests against measurements, in r²SCAN, electronic permittivities under 5, in transition metals' compounds, were typically 10% off (4 crystals), and static ones under 20 were 4% off (85, mostly measured at room temperature)."}, "notes": ["The indices and the reflectance, at normal incidence, hold well below the gap and above the vibrations, and the polarisability is by Clausius and Mossotti's relation. A single permittivity is a mean over directions, and the single index and the reflectance follow from the mean electronic permittivity. The principal indices are listed lowest first, and the birefringence is their spread.", "Tensors have x along a and y in the plane of a and b, and a Born tensor is that of the atom at its site's listed position, with a row for each direction of the field. An element's sites are numbered in the structure's order.", "The listed frequencies are harmonic, at Γ and transverse, with each degenerate set given once. Stability away from Γ wasn't calculated.", "The values leave out spin–orbit coupling.", "The remaining notes are on the crystal's structure and ground state.", "In a wide-gap oxide of Ti, V, Nb, Ta, Mo or W, the gap in r²SCAN is typically 0 to 15% below the measured edge of absorption, by our tests."], "caution": "Some of these results are doubtful; see the notes after them.", "values": {"static_permittivity": 17.4, "electronic_permittivity": 4.55, "ionic_permittivity": 12.9, "refractive_index": 2.13, "principal_refractive_indices": [2.06, 2.123, 2.214], "birefringence": 0.153, "reflectance_below_the_gap": 0.131, "electronic_polarisability_Å3_per_formula_unit": 10.6, "static_permittivity_tensor": [[17.3, -3.0, 0.1], [-3.0, 19.8, -0.2], [0.1, -0.2, 15.1]], "electronic_permittivity_tensor": [[4.64, -0.18, 0.05], [-0.18, 4.76, -0.03], [0.05, -0.03, 4.25]], "born_charges_e": [{"site": "Ta1", "mean": 7.28, "tensor": [[7.61, -0.05, 0.11], [-1.04, 6.93, 0.44], [0.61, 0.11, 7.31]]}, {"site": "Ta2", "mean": 6.75, "tensor": [[6.64, -0.92, -0.08], [0.21, 7.86, 0.73], [-0.77, -0.8, 5.76]]}, {"site": "As1", "mean": 3.12, "tensor": [[2.66, 0.31, -0.1], [0.19, 3.44, -0.68], [0.72, 0.33, 3.26]]}, {"site": "As2", "mean": 3.27, "tensor": [[3.68, -0.46, 0.49], [-0.35, 3.7, -0.73], [-0.3, -0.24, 2.43]]}, {"site": "O1", "mean": -2.39, "tensor": [[-2.55, -0.15, 1.14], [0.4, -2.88, -0.23], [0.59, -0.47, -1.73]]}, {"site": "O2", "mean": -2.09, "tensor": [[-1.98, -0.65, 0.13], [-1.33, -2.14, 0.93], [0.66, 0.77, -2.14]]}, {"site": "O3", "mean": -3.02, "tensor": [[-4.15, 2.09, 1.0], [2.33, -3.54, -0.93], [0.64, -0.49, -1.36]]}, {"site": "O4", "mean": -2.59, "tensor": [[-1.82, -0.44, -0.71], [-0.64, -1.45, -0.13], [-1.35, -0.25, -4.5]]}, {"site": "O5", "mean": -2.63, "tensor": [[-1.17, 0.11, 0.18], [0.11, -1.3, 0.83], [0.23, 1.04, -5.41]]}, {"site": "O6", "mean": -2.42, "tensor": [[-1.65, 0.76, -0.18], [0.44, -4.66, -0.22], [0.02, 0.43, -0.95]]}, {"site": "O7", "mean": -2.74, "tensor": [[-3.66, -2.05, -0.97], [-2.17, -3.37, -0.72], [-0.6, -0.43, -1.18]]}, {"site": "O8", "mean": -2.55, "tensor": [[-3.6, 1.45, -1.02], [1.85, -2.58, 0.7], [-0.44, 0.02, -1.48]]}], "infrared_active_frequencies_cm-1": [108, 127, 131, 157, 165, 179, 190, 202, 209, 220, 236, 248, 270, 274, 298, 299, 323, 345, 356, 396, 422, 458, 470, 478, 507, 557, 584, 604, 665, 731, 782, 896, 924], "permittivity_that_each_adds": [0.38, 0.64, 0.96, 0.3, 0.51, 0.06, 0.88, 0.15, 0.51, 0.31, 0.02, 0.71, 0.07, 0.58, 1.05, 0.46, 0.42, 0.37, 0.19, 0.16, 0.91, 0.16, 0.13, 0.56, 0.15, 0.81, 0.43, 0.4, 0.37, 0.04, 0.08, 0.07, 0.02], "other_optical_frequencies_cm-1": [60, 70, 82, 93, 115, 133, 138, 149, 166, 172, 192, 198, 218, 224, 270, 274, 295, 315, 337, 354, 361, 381, 389, 426, 460, 476, 492, 518, 561, 571, 599, 662, 699, 759, 809, 952], "highest_polar_longitudinal_frequency_cm-1": 944}, "structure": {"cell": {"a": 5.475, "b": 7.587, "c": 8.067, "alpha": 102.44, "beta": 91.42, "gamma": 93.42}, "sites": [["Ta", "2i", 0.2328, 0.3364, 0.2002], ["Ta", "2i", 0.2464, 0.3317, 0.6786], ["As", "2i", 0.1294, 0.8633, 0.1376], ["As", "2i", 0.2981, 0.875, 0.6684], ["O", "2i", 0.0189, 0.916, 0.8129], ["O", "2i", 0.0654, 0.8124, 0.3346], ["O", "2i", 0.0695, 0.5477, 0.7512], ["O", "2i", 0.1518, 0.2775, 0.954], ["O", "2i", 0.2684, 0.3392, 0.4534], ["O", "2i", 0.3973, 0.1006, 0.6749], ["O", "2i", 0.4462, 0.5391, 0.2115], ["O", "2i", 0.4864, 0.1609, 0.1769]], "relaxed_in": "r²SCAN", "starting_structure": "a guess, made by putting other elements into another crystal's structure, and relaxing or resizing it with learned potentials"}, "ground_state": {"method": "r²SCAN", "program": "dft", "energy_above_hull_meV_per_atom": 24, "magnetic_order": "none"}, "notes_on_the_results": {"notes": ["The k-mesh may be coarse for the vibrations. It wasn't refined further, since a small error in their forces would change the static permittivity by under 4%.", "Of the 12.9 that the ions add to the mean permittivity, 1.05 comes from the vibration at 298 cm⁻¹ (kinetic energy 53% O, 34% As and 13% Ta). The lowest vibration that adds 0.1 or more is at 108 cm⁻¹ (56% As, 22% O and 22% Ta), and adds 0.38. The polar vibrations' mean frequency, weighted by what each adds and taken over inverse squares, is 218 cm⁻¹.", "The lowest optical vibration's kinetic energy is 61% Ta, 22% As and 17% O, and the highest one's 98% O.", "The structure's symmetry forbids piezoelectricity."]}, "run_times": {"this_property": ["r²SCAN DFPT Γ-point phonons, permittivity and Born charges with their ground state (24 atoms, 36 k-points, further k-points of its own for the field's response): 62 s on 16 vCPUs (AMD EPYC)."]}}